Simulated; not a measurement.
{"formula": "Tm5Ir4Si10", "space_group": "P4/mbm", "property": "relaxed structure and formation energy", "method": {"name": "r²SCAN", "program": "our DFT code", "known_error": "On compounds of trivalent lanthanides with 4f in the core in our tests, it missed measured volumes by 1.5% and five formation enthalpies by 0.1 eV per atom on average. Its competing phases and elements may have used any of our builds. Put on one zero, their energies agreed within 0.13 meV per atom in nine of ten, but about one magnetic run in fifty ended in another state."}, "notes": ["A learned potential took the relaxation's first steps, and DFT finished it. No distortion of lower symmetry was looked for, except any that an order of spins or orbitals brings, so the crystal may be unstable against one.", "The values with spin–orbit coupling rest on a further run, with no atom moved. All the others leave it out. The coupling's change in the states at the Fermi level is from a coarse mesh of k-points, which in our tests left it up to 0.06 per eV per atom off.", "The hull is built from a list of measured and predicted phases of these elements, in the same method. Most of those were relaxed by a learned potential and then loosely by DFT, which in a few left the potential's cell as it was.", "The states at the Fermi level are averaged over about 0.1 eV.", "A label such as Tm1 counts that element's sites, in the structure's order.", "The formation energy is relative to hcp Tm (taken without spin, though weak 5d moments would lower that metal by about 25 meV per atom in r²SCAN with 4f frozen), fcc Ir and diamond Si.", "Our list of phases has no other structure of this formula, so none was compared.", "Tm is calculated as trivalent, with its 4f electrons held in the core, so their moment and levels are left out. Its PAW file is pslibrary's, regenerated with an added f projector that was set by agreement with VASP.", "Holding 4f in the core leaves false steps in formation energy from one lanthanide to the next. The energy above the hull mostly cancels these steps. A frozen 4f shell overstates the lanthanides' contraction.", "Its values with spin–orbit coupling are our DFT code's without it, plus the changes that VASP finds in r²SCAN, since our DFT code can't add it with our PAW files that hold 4f electrons in the core."], "structure": {"cell": {"a": 12.52, "c": 4.206}, "sites": [["Tm", "2a", 0, 0, 0], ["Tm", "4h", 0.115, 0.615, 0.5], ["Tm", "4h", 0.3256, 0.8256, 0.5], ["Ir", "8i", 0.0198, 0.2449, 0], ["Si", "4g", 0.4337, 0.9337, 0], ["Si", "8i", 0.1645, 0.7987, 0], ["Si", "8j", 0.0033, 0.1557, 0.5]], "relaxed_in": "r²SCAN", "before_relaxation": {"source": "a calculated one from the Materials Project", "space_group": "P4/mbm", "cell": {"a": 12.527, "c": 4.21}, "sites": [["Tm", "2a", 0, 0, 0], ["Tm", "4h", 0.1151, 0.6151, 0.5], ["Tm", "4h", 0.3255, 0.8255, 0.5], ["Ir", "8i", 0.0198, 0.2449, 0], ["Si", "4g", 0.4337, 0.9337, 0], ["Si", "8i", 0.1647, 0.7986, 0], ["Si", "8j", 0.003, 0.1559, 0.5]]}}, "values": {"formation_energy_eV_per_atom": -0.957, "energy_above_hull_meV_per_atom": 6, "band_gap_eV": 0.0, "states_at_fermi_level_per_eV_per_atom": 0.34, "unenhanced_sommerfeld_coefficient_mJ_per_K2_per_mol_of_atoms": 0.81, "density_g_per_cm3": 9.54, "volume_Å3_per_atom": 17.35, "magnetic_order_without_4f_moments": "none", "formation_energy_with_spin_orbit_eV_per_atom": -0.949, "band_gap_with_spin_orbit_eV": 0.0, "states_at_fermi_level_with_spin_orbit_per_eV_per_atom": 0.36, "dimensions_of_bonding": 3, "is_polar": false, "nearest_neighbours_Å": {"Si–Si": 2.35, "Ir–Si": 2.37, "Tm–Si": 2.84}, "neighbours": {"Tm1": "12 Si (8 at 2.87 and 4 at 3.25 Å) and 4 Ir at 3.08 Å", "Tm2": "10 Si (4 at 3.15, 4 at 3.18 and 2 at 3.23 Å), 4 Ir at 3.22 Å and 3 Tm (2 at 3.70 and 1 at 3.73 Å)", "Tm3": "8 Si (2 at 2.84, 4 at 2.93 and 2 at 3.02 Å), 4 Ir at 3.03 Å and 3 Tm (2 at 3.70 and 1 at 3.73 Å)", "Ir": "5 Si at 2.37 to 2.49 Å and 5 Tm (2 at 3.03, 1 at 3.08 and 2 at 3.22 Å)", "Si1": "1 Si at 2.35 Å, 2 Ir at 2.43 Å and 6 Tm (2 at 2.84 and 4 at 3.15 Å)", "Si2": "2 Ir at 2.37 and 2.49 Å, 1 Si at 2.38 Å and 5 Tm (2 at 2.93, 2 at 3.18 and 1 at 3.25 Å) [4 more Si at 3.03 to 3.25 Å]", "Si3": "2 Ir at 2.39 Å (123° apart), 4 Si (2 at 2.76 and 2 at 3.03 Å) and 4 Tm (2 at 2.87, 1 at 3.02 and 1 at 3.23 Å)"}, "lowest_mixture_of_other_formulas": [{"formula": "Tm2IrSi3", "space_group": "P6_3/mmc", "share_of_atoms": 0.553, "formation_energy_eV_per_atom": -1.004, "structure_is_by_analogy": true}, {"formula": "Tm2Ir3Si5", "space_group": "Ibam", "share_of_atoms": 0.395, "formation_energy_eV_per_atom": -1.036, "structure_is_by_analogy": true}, {"formula": "Si", "share_of_atoms": 0.053}], "energy_above_that_mixture_meV_per_atom": 6}, "notes_on_the_results": {"notes": ["The relaxed crystal is itself among the listed phases, one from the Materials Project, and the Materials Project or the COD lists a sample in its space group.", "No lower state came from starting with parallel or opposed spins."]}, "run_times": {"relaxation_and_ground_state": ["The learned potential PET-OMat, first guess at the structure, which DFT may not use (38 atoms): 15 s on 4 vCPUs (Intel Xeon).", "Our DFT code, r²SCAN single point, 2 runs (38 atoms): 29 s (48 k-points, light settings) and 39 s (16 k-points, spin-polarised) on 4 vCPUs (AMD EPYC).", "Our DFT code, r²SCAN single point, 10 runs: from 11 s (38 atoms, 81 k-points, light settings) to 40 s (76 atoms, 24 k-points, spin-polarised, light settings) on 16 vCPUs, summing to 3.8 min.", "Our DFT code, r²SCAN relaxation (38 atoms, 81 k-points, 5 steps): 24 s on 16 vCPUs (AMD EPYC).", "Our DFT code, r²SCAN single point with band energies (38 atoms, 80 k-points, bands at 63 k-points): 30 s on 16 vCPUs (AMD EPYC)."]}}